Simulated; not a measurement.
{"series": "Mo(cyclo[CCHCHCHCHCH])(C6H6)* (C6H6 is benzene, C6H6), on the clean faces of conductors", "what_changes": "the face", "about": "These values are gathered from the members' own records, and the series may have further members that aren't given here. A pair of members is compared in the methods that have both. The methods disagree on it if two put it in opposite orders, each by more than any stated margin, and it's otherwise too close to tell if one is within that margin. Signs are counted likewise. A percentage is null where the mean size is within the margin. Agreement between methods doesn't show that they're right.", "quantities": [{"quantity": "the energy of Mo(solid) + 12 CH4(g) → Mo(cyclo[CCHCHCHCHCH])(C6H6)* + 18.5 H2(g), in eV", "methods_and_checks": ["Plane-wave PAW DFT. rev-vdW-DF2 made the structures and vibrations, from starts that learned potentials proposed, and r²SCAN+rVV10, optB88-vdW and RPBE are single points on those structures. optB88-vdW is close kin to rev-vdW-DF2, so their agreement shows little, and RPBE has no dispersion, so it binds large fragments too weakly. A star marks what is adsorbed. Each fragment is alone in its cell on a clean face, where a film that grows is crowded and rough. Energies are electronic, with no zero-point energy unless they say so. Against 9 binding energies of H, O and small molecules on Ru, Rh and Ir, derived from measurements, the mean absolute error was 0.33 eV (29% of the mean size) in rev-vdW-DF2, 0.49 (43%) in r²SCAN+rVV10, 0.33 (29%) in optB88-vdW and 0.29 (25%) in RPBE. In rev-vdW-DF2, all of them were too strong. RPBE's error is mostly that of NH₃ and two alkanes, which it binds too weakly or not at all. In rev-vdW-DF2, 7 differences between them of over 0.2 eV (0.61 on average) were 25% off, and 100% had the right sign. So rev-vdW-DF2 missed our pass mark (0.2 eV and 25%, with differences under 50% off and 85% right in sign). Trends between faces are barely tested. No measured case had a halogen, a precursor or a large ligand, or was on Mo or a compound. In all 26 whole reactions that were checked against tabulated enthalpies (of metal halides, carbonyls and RuO₄), all four methods put the way from the gaseous precursor to the film too far uphill, by a mean 1.6 to 1.9 eV a molecule (47% to 57% of the mean size). Their spread doesn't show this error, and how it's shared among the steps is unknown."], "members": [{"member": "Mo(110)", "note": "It has a ring that lies on the slab, and holds its Mo by only one carbon, so it's well on the way to splitting.", "rev-vdW-DF2": 9.31, "r²SCAN+rVV10": 10.69, "optB88-vdW": 9.5, "RPBE": 13.77}, {"member": "Mo(111)", "note": "It has a ring that lies on the slab, and holds its Mo by only one carbon, so it's well on the way to splitting.", "rev-vdW-DF2": 9.43, "r²SCAN+rVV10": 10.76, "optB88-vdW": 9.55, "RPBE": 13.67}, {"member": "Mo(321)", "note": "It has a ring that lies on the slab, and holds its Mo by only one carbon, so it's well on the way to splitting.", "rev-vdW-DF2": 8.69, "r²SCAN+rVV10": 9.97, "optB88-vdW": 8.83, "RPBE": 12.84}, {"member": "Mo₃Si(110)", "rev-vdW-DF2": 11.91, "r²SCAN+rVV10": 13.65, "optB88-vdW": 11.73, "RPBE": 15.17}, {"member": "Mo₅Si₃(110)", "rev-vdW-DF2": 11.68, "r²SCAN+rVV10": 13.32, "optB88-vdW": 11.52, "RPBE": 15.0}, {"member": "β-Mo₂N(001)", "note": "It has a ring that lies on the slab, and holds its Mo by only one carbon, so it's well on the way to splitting.", "rev-vdW-DF2": 10.08, "r²SCAN+rVV10": 11.35, "optB88-vdW": 10.02, "RPBE": 14.64}], "agreement": {"margin": 0.05, "all methods but RPBE": {"on_each_member's_sign": {"agree": 6, "disagree": 0}, "on_each_pair's_order": {"agree": 14, "disagree": 0, "too_close_to_tell": 1}}, "all methods": {"on_each_member's_sign": {"agree": 6, "disagree": 0}, "on_each_pair's_order": {"agree": 14, "disagree": 1}}, "r²SCAN+rVV10 against rev-vdW-DF2": {"on_each_member's_sign": {"agree": 6, "disagree": 0}, "on_each_pair's_order": {"agree": 15, "disagree": 0}, "mean_difference": 1.44, "mean_absolute_difference_as_percent_of_the_mean_size": 14.1, "mean_absolute_difference_in_changes_between_members_as_percent_of_their_mean_size": 14.6}, "optB88-vdW against rev-vdW-DF2": {"on_each_member's_sign": {"agree": 6, "disagree": 0}, "on_each_pair's_order": {"agree": 14, "disagree": 0, "too_close_to_tell": 1}, "mean_difference": 0.00833, "mean_absolute_difference_as_percent_of_the_mean_size": 1.4, "mean_absolute_difference_in_changes_between_members_as_percent_of_their_mean_size": 12.3}, "RPBE against rev-vdW-DF2": {"on_each_member's_sign": {"agree": 6, "disagree": 0}, "on_each_pair's_order": {"agree": 14, "disagree": 1}, "mean_difference": 4.0, "mean_absolute_difference_as_percent_of_the_mean_size": 39.3, "mean_absolute_difference_in_changes_between_members_as_percent_of_their_mean_size": 42.0}}}]}